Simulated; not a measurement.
{"material": "amorphous SiZnO₃ on GaN", "family": "amorphous insulators on GaN and silicon carbide", "design": {"channel": "GaN", "host": "Zn", "guest": "Si", "share": 0.5, "nitrogen": 0}, "what": "band alignment of amorphous SiZnO₃ on GaN(0001)", "method": "The line-up is the mean of 10 stacks in r²SCAN, and the insulator's edges are the median of 6 vibrating cells in dielectric-dependent PBE0. All were quenched with the learned potential PET-MAD. The channel's edges are HSE06's, with spin–orbit coupling. The code is our DFT code, but for the channel's lattice and spin–orbit shift and the permittivity, which are VASP's. The interfaces are abrupt, with no interlayer. A stack has a gap if r²SCAN gives it over 0.3 eV at its one k-point. The others are averaged in, and the barriers are unsound if they are the majority. The optical permittivity is from r²SCAN in VASP.", "check_against_measurements": {"summary": "Barriers for holes were compared with 18 photoemission values from three groups, mostly of simple oxides on GaN. A change of insulator within one group's values was 0.63 eV off, against 1.03 eV for predicting no change, but among the metal oxides alone it was hardly better than predicting no change. Barriers for electrons failed the same check (1.6 eV off, no better than no change), and oxynitrides, the interface's own dipole and the other properties are unchecked.", "properties": {"barrier for holes": {"bar": "missed, with an error in a change of 0.63 eV, where 0.5 was allowed and predicting no change gives 1.03", "least_change_taken_as_resolved": "0.65 eV"}}, "failed": {"barrier for electrons": "an error in a change of 1.63 eV, against a bar of 0.50 and 1.60 for predicting no change"}}, "known_limit": "Against 12 measured cases on GaN and SiC, ten of this method's conduction edges were within about 0.8 eV, as often high as low. MgO's was about 3 eV too low, and that of an oxide of Al and Ti 1.5 eV too high. So a change in the barrier for electrons between insulators was no better than predicting none.", "caveats": ["By our own rule, a cell is partly crystallised if its cations' strongest Bragg peak is over half a perfect crystal's. Glassy ones have 0.15 to 0.4 of it, and some lie between.", "The hybrid's gaps of these glasses can miss those of real films by about 2 eV either way. Silica's is 9.9 eV against a measured 8.9 (Afanas'ev and Stesmans, 2000), and MgO's barriers on GaN are 2.3 eV for holes and 0.1 for electrons, against a measured 1.2 and 2.8 (Supardan and colleagues, 2019)."], "against_photoemission": "This very pair wasn't compared. In the check's SiO₂ on GaN, the barrier for holes is within 0.1 eV of the median of 2 series of measurements (whose values span 1.2 eV). In the check's ZnO on GaN, the barrier for holes is 0.71 eV below one group's measured value. This design may miss by another amount.", "percent_of_stacks_with_a_gap": 100.0, "channel_gap_ev": 3.154, "values": {"electron_barrier_ev": 1.745, "hole_barrier_ev": 1.506, "insulator_gap_ev": 6.406, "density_g_cm3": 3.373, "optical_permittivity": 2.612}, "standard_errors_of_sampling": {"electron_barrier_ev": 0.203, "hole_barrier_ev": 0.204, "insulator_gap_ev": 0.077, "density_g_cm3": 0.038, "optical_permittivity": 0.027}, "partly_crystallised_but_counted_with_the_rest": {"stacks": "0 of 10", "cells_of_the_glass": "0 of 6"}, "definitions": "The barrier for holes is the channel's valence edge less the insulator's, and that for electrons is the insulator's conduction edge less the channel's. By our own rule, the glass's valence edge passes over one filled level for every 20 anions, which in oxides usually puts it 0.2 to 0.7 eV under the highest, and with nitrogen can put it further. Its conduction edge passes over up to as many empty levels that are spread over fewer than ten atoms.", "run_times": ["r²SCAN and HSE06 on the channel's crystal in our DFT code (4 atoms): 11 s on 16 vCPUs (Intel Xeon).", "melt, quench and vibrations of the glass with PET-MAD, 6 runs (125 atoms): 3,108 to 3,259 s each on 4 vCPUs (AMD EPYC).", "r²SCAN relaxation of the glass in our DFT code, 6 runs (125 atoms): 172 to 608 s each on 16 vCPUs (AMD EPYC, Intel Xeon).", "levels of the glass in our DFT code, once with HSE06 and twice with dielectric-dependent PBE0, 6 runs (125 atoms): 510 to 662 s each on 16 vCPUs (AMD EPYC, Intel Xeon).", "melt and quench of the insulator on the channel with PET-MAD, 10 runs (307 atoms): 1,429 to 1,799 s each on 16 vCPUs (AMD EPYC).", "r²SCAN relaxation of the stack in our DFT code, 10 runs (397 atoms): 340 to 1,220 s each on 16 vCPUs (Intel Xeon)."]}